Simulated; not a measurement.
{"formula": "CrIrTe4", "space_group": "C2/m", "property": "plasma frequency and Fermi velocity", "method": {"name": "r²SCAN+rVV10", "program": "The DFT code and BoltzTraP2 26.3.1", "known_error": "In our tests on 28 metals, its plasma frequencies missed the measured ones by 13% in the median and were mostly too high, most of all in the magnets Fe and FeSn, at 1.7 and 2.6 times the measured."}, "notes": ["BoltzTraP2 interpolated the bands from 1368 irreducible k-points. The sums over the Fermi surface are at 300 K, without spin–orbit coupling. The plasma frequency is Drude's, unscreened. All electrons are taken to have one mean free path λ, which isn't calculated. Correlations that make electrons heavier are left out.", "These are the figures of the magnetic order that is given, and can change much with that order.", "The remaining notes are on the crystal's structure and ground state.", "r²SCAN+rVV10 can give a metal moments that are too large, or that the real one lacks, and can choose the wrong order."], "values": {"plasma_frequency_eV": 3.07, "rms_fermi_velocity_1e5_m_per_s": 4.15, "resistivity_times_mean_free_path_1e-16_ohm_m2": 23.5, "lowest_plasma_frequency_eV": 1.99, "highest_plasma_frequency_eV": 3.86, "resistivity_times_mean_free_path_along_best_axis_1e-16_ohm_m2": 15.0, "resistivity_times_mean_free_path_along_worst_axis_1e-16_ohm_m2": 50.3}, "structure": {"cell": {"a": 13.281, "b": 3.938, "c": 6.677, "beta": 120.06}, "sites": [["Cr", "2a", 0, 0, 0], ["Ir", "2d", 0, 0.5, 0.5], ["Te", "4i", 0.126, 0, 0.4677], ["Te", "4i", 0.3713, 0, 0.0385]], "relaxed_in": "r²SCAN+rVV10", "starting_structure": "a calculated one from the Alexandria database"}, "ground_state": {"method": "r²SCAN+rVV10", "program": "dft", "energy_above_hull_meV_per_atom": 66, "magnetic_order": "antiferromagnetic"}, "notes_on_the_results": {"notes": ["The plasma frequency is 3.86 eV along b, 3.06 at 14° from c and 1.99 at 14° from the normal to the bc plane, with a root mean square of 3.07. On their own k-mesh, these sums have 0.53 states per eV and atom at the Fermi level.", "The resistivity times λ is 15.0 × 10⁻¹⁶ Ω m² along b, 24.4 at 12° from c and 50.3 at 12° from the normal to the bc plane, with a harmonic mean of 23.5."]}, "run_times": {"this_property": ["r²SCAN+rVV10 single point with band energies, 9 runs (12 atoms, 384 k-points, spin-polarised): from 38 s (bands at 72 k-points) to 98 s (bands at 320 k-points) on 16 vCPUs (AMD EPYC), summing to 11 min.", "BoltzTraP2, band interpolation and Boltzmann transport, 4 runs (12 atoms, 14 bands): from 5 s (72 irreducible k-points) to 16 s (1,368 irreducible k-points) on 4 vCPUs (AMD EPYC), summing to 33 s.", "Together these used 2.8 vCPU-hours."]}}